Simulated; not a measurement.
{"formula": "PbFe2(AsO4)2(OH)2", "space_group": "C2/m", "property": "lattice thermal conductivity", "of": {"temperature_K": 300}, "method": {"name": "the phonons' Boltzmann equation with three-phonon, four-phonon and isotope scattering but none by spins, and wave-like tunnelling between branches, on forces from r²SCAN+U", "program": "The DFT code, and phono3py 4.13, with our own scripts for the force constants, the four-phonon rates and the isotopes' scattering", "known_error": "In our test of r²SCAN near 300 K on 44 crystals that are bonded in three dimensions, it lay typically 13% above single crystals' measured values and 50% above polycrystals', and one in ten was off by a factor of 2. None of those was a metal or a magnet, or held hydrogen. Our first tests had four-phonon rates from the quartic constants alone. With this record's method, on r²SCAN's or r²SCAN+rVV10's forces from the DFT code, 68 crystals' conductivities near 300 K lay a median of 12% above their measured values, and missed them by a factor of 1.3 on average. Most of those have no molecular ion."}, "notes": ["The conductivity is a mean over directions, for the perfect lattice as it is at 0 K, whether or not that survives to this temperature.", "The force constants were fitted to the forces in 44 randomly displaced supercells, with Born charges found by perturbation theory with PBEsol+U, on the crystal as relaxed in that, with a U of 3.5 eV on Fe.", "The forces are those of the antiferromagnetic state that was calculated, at 0 K. Heat that the spins carry is left out, and so is their scattering of phonons. That scattering would lower the lattice's part, above all where the spins are disordered. In our test at 300 K, MnF₂, MnO and MnTe, and NiO and Fe₂O₃ with a U, came out at 0.7 to 1.4 times their measured conductivities, but Cr₂O₃ at 3.4 times.", "The strongest bonds set the cubic forces' share, which says little of a loosely held atom.", "The carriers' medians are weighted by the heat that each mode carries, and that of the free path needn't be the product of the other two. These medians follow whichever modes still carry the heat, so more scattering can raise them.", "Branches are counted from the lowest at each wavevector.", "The phonons' mesh has 490 wavevectors, and a listed mode's share of the heat is that of all its equivalent wavevectors together. The modes nearest Γ also stand for the longer waves that the mesh misses, so their shares, and those of the lowest frequencies, depend on the mesh.", "Tunnelling between branches is in the conductivity, and is left out of the shares of the heat and of the medians.", "Hydrogen's zero-point motion is large, and its effect on the force constants is left out. In our test, r²SCAN gave LiH 1.5 times its measured conductivity, and NaH 3 times a pressed pellet's.", "An element's sites are numbered in the order in which the structure lists them.", "The heat capacity and the diffusivity too are the vibrations' alone.", "Wavevectors q are in the reciprocal axes of the conventional cell.", "The vibrations are calculated without spin–orbit coupling, which can shift them with such heavy atoms.", "The remaining notes are on the crystal's structure and ground state.", "In our tests on oxides, the gap in r²SCAN with a U missed measured ones by 0.5 eV on average, and was about as often too wide as too narrow.", "r²SCAN+U can choose the wrong magnetic order, or give one to a crystal that really has none."], "structure": {"cell": {"a": 9.109, "b": 6.23, "c": 7.624, "beta": 114.01}, "sites": [["Pb", "2a", 0, 0, 0], ["Fe", "4f", 0.25, 0.25, 0.5], ["H", "4i", 0.2156, 0, 0.7383], ["As", "4i", 0.4194, 0, 0.2155], ["O", "4i", 0.1776, 0, 0.5983], ["O", "4i", 0.283, 0, 0.991], ["O", "4i", 0.3121, 0, 0.3591], ["O", "8j", 0.0353, 0.2761, 0.269]], "relaxed_in": "r²SCAN+U (U = 2.5 eV on Fe)", "starting_structure": "a measured one from the Crystallography Open Database"}, "values": {"conductivity_W_per_m_K": 2.2, "conductivity_by_axis_W_per_m_K": {"a": 2.3, "b": 2.5, "c": 1.8}, "principal_conductivities_W_per_m_K": [1.7, 2.4, 2.5], "isotopically_pure_conductivity_W_per_m_K": 2.2, "conductivity_in_100_nm_grains_W_per_m_K": 1.8, "conductivity_by_axis_within_one_100_nm_grain_W_per_m_K": {"a": 1.8, "b": 2.1, "c": 1.4}, "frequency_below_which_heat_is_carried_in_100_nm_grains_cm-1": {"50%": 87, "90%": 347}, "percent_of_heat_by_the_lowest_three_branches_in_100_nm_grains": 39, "lattice_thermal_diffusivity_mm2_per_s": 0.89, "isochoric_heat_capacity_MJ_per_m3_K": 2.47, "heat_carriers": {"median_free_path_nm": 6.3, "median_speed_km_per_s": 2.1, "median_lifetime_ps": 4.2, "percent_of_heat_capacity_that_carries_half_the_heat": 1.6}, "frequency_below_which_heat_is_carried_cm-1": {"50%": 60, "90%": 277}, "percent_of_heat_by_frequency_cm-1": {"0 to 50": 46, "50 to 100": 20, "100 to 150": 13, "150 to 200": 6, "200 to 250": 5, "250 to 300": 2, "300 to 350": 1, "350 to 400": 2, "400 to 450": 1, "over 450": 5}, "percent_of_heat_by_branch": {"1": 19, "2": 19, "3": 13, "4": 6, "5": 6, "6": 4, "7 to 51": 32}, "modes_that_carry_the_most_heat": [{"branch": 2, "at": "q = (0, 1/7, 0)", "equivalent_wavevectors": 2, "frequency_cm-1": 23, "speed_km_per_s": 2.9, "lifetime_ps": 41, "percent_of_heat": 3.2}, {"branch": 2, "at": "q = (1/5, 0, 0)", "equivalent_wavevectors": 2, "frequency_cm-1": 23, "speed_km_per_s": 2.5, "lifetime_ps": 52, "percent_of_heat": 2.9}, {"branch": 2, "at": "q = (0, 0, 1/7)", "equivalent_wavevectors": 2, "frequency_cm-1": 20, "speed_km_per_s": 2.9, "lifetime_ps": 42, "percent_of_heat": 2.6}, {"branch": 3, "at": "q = (0, 1/7, 0)", "equivalent_wavevectors": 2, "frequency_cm-1": 39, "speed_km_per_s": 4.3, "lifetime_ps": 15, "percent_of_heat": 2.5}, {"branch": 1, "at": "q = (0, 0, 1/7)", "equivalent_wavevectors": 2, "frequency_cm-1": 20, "speed_km_per_s": 3.1, "lifetime_ps": 31, "percent_of_heat": 2.3}, {"branch": 3, "at": "q = (0, 0, 1/7)", "equivalent_wavevectors": 2, "frequency_cm-1": 34, "speed_km_per_s": 4.7, "lifetime_ps": 14, "percent_of_heat": 2.2}, {"branch": 1, "at": "q = (1/5, 0, 0)", "equivalent_wavevectors": 2, "frequency_cm-1": 18, "speed_km_per_s": 2.2, "lifetime_ps": 52, "percent_of_heat": 2.2}, {"branch": 1, "at": "q = (1/5, 0, −1/7)", "equivalent_wavevectors": 2, "frequency_cm-1": 23, "speed_km_per_s": 2.6, "lifetime_ps": 38, "percent_of_heat": 2.2}], "heat_capacity_weighted_anharmonic_linewidth_percent_of_frequency": 3.0, "cubic_forces_at_classical_thermal_displacements_percent_of_harmonic": 17, "four_phonon_percent_of_heat_carrying_phonons_scattering": 11, "tunnelling_percent_of_conductivity": 17}, "ground_state": {"method": "r²SCAN+U", "program": "dft", "energy_above_hull_meV_per_atom": 6, "magnetic_order": "antiferromagnetic"}, "notes_on_the_results": {"notes": ["The isotopes' scattering is by Tamura's formula, with each atom's density of modes from our own sum over 19,607 wavevectors, in place of phono3py's widths.", "The four-phonon rates are our own sum of the golden rule. Beside the quartic constants, their amplitude has the cubic ones in second order, which cancel much of the quartic term where stiff bonds swing.", "Resonances, which the three-phonon rates already count, are subtracted from the four-phonon ones, and a rate that then falls below zero is set to zero.", "The direction of the lowest principal value lies 5° from c.", "The conductivity would be 11% higher without four-phonon scattering, and unchanged in the relaxation-time approximation.", "Our own correction for the longest sound waves, which phono3py's mesh samples poorly, gives 12% of the conductivity.", "The grains' walls are taken to scatter every phonon. The conductivity in grains includes 0.39 W/(m K) of tunnelling, which was calculated again with the walls' scattering added to the modes' widths. The values by axis within one grain include tunnelling.", "Tunnelling isn't calculated again for the mean values without four-phonon scattering and with one isotope of each element, but is held at 0.39 W/(m K).", "By the fitted force constants, the lowest optical mode at Γ is 55 cm⁻¹, moving the atoms mostly along b, with 47% of its kinetic energy on Pb and 38% on O (28% on O2); and the lowest mode of the waves that double the cell, at q = (1/2, 1/2, 0), is 42 cm⁻¹, with 65% of its kinetic energy on Pb and 22% on O (13% on O2). A mode can be low because its atoms are heavy, so these shares needn't show which atom is held most loosely.", "A separate calculation of its harmonic spectrum, by frozen waves, found no imaginary mode at its own wavevectors."]}, "run_times": {"this_property": ["Drawing of randomly displaced supercells: 3 s on 4 vCPUs (AMD EPYC).", "r²SCAN+U single point, 48 runs (spin-polarised): from 21 s (102 atoms, 4 k-points) to 92 s (170 atoms, 6 k-points) on 16 vCPUs (AMD EPYC), summing to 37 min.", "PBEsol+U single point (34 atoms, 24 k-points, spin-polarised): 20 s on 4 vCPUs (AMD EPYC).", "PBEsol+U single point (34 atoms, 100 k-points, spin-polarised): 18 s on 16 vCPUs (AMD EPYC).", "PBEsol+U relaxation (34 atoms, 24 k-points, spin-polarised, 9 steps): 22 s on 16 vCPUs (AMD EPYC).", "PBEsol+U single point with band energies, 2 runs (34 atoms, 100 k-points, spin-polarised): 26 s (bands at 10 k-points) and 39 s (bands at 72 k-points) on 16 vCPUs (AMD EPYC).", "PBEsol+U DFPT permittivity and Born charges with their ground state (34 atoms, 36 k-points, further k-points of its own for the field's response, spin-polarised): 68 s on 16 vCPUs (AMD EPYC).", "phono3py and our own script, phonon Boltzmann transport with three-phonon scattering and randomly sampled four-phonon processes, after a fit of force constants to given forces (17 atoms, 490 three-phonon q-points): 29 min on 16 vCPUs (AMD EPYC).", "Together these used 18 vCPU-hours."]}}